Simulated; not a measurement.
{"formula": "DyNi4Au", "space_group": "F-43m", "property": "Mössbauer parameters", "of": {"nucleus": "197Au"}, "method": {"name": "r²SCAN", "program": "our DFT code", "known_error": "In our tests on ten salts, and no alloy, its splittings missed the measured ones by 0.4 mm/s on average, and by as much where they were small."}, "notes": ["The parameters are for atoms at rest. They are calculated with harder PAW data than usual. Velocities are for the γ ray of 77.3 keV.", "The hyperfine field rests on the calculated magnetic order, leaves out its orbital and dipolar parts, which can be as large, and isn't given as a value. It has hardly been tested at this nucleus, and may be several times off.", "The line was fitted to shifts from −1.47 to +2.45 mm/s, so one outside that range may be further off.", "The values leave out spin–orbit coupling.", "The remaining notes are on the crystal's structure and ground state.", "Dy is calculated as trivalent, with its 4f electrons held in the core, so their moment and levels are left out. Its PAW file is pslibrary's, regenerated with an added f projector that was set by agreement with VASP.", "The ground state's values with spin–orbit coupling are our DFT code's without it, plus the changes that VASP finds in r²SCAN, since our DFT code can't add it with our PAW files that hold 4f electrons in the core."], "caution": "The crystal's structure or ground state is in some doubt; see the notes after the results.", "values": {"sites": {"Au": {"isomer_shift_mm_per_s": null, "quadrupole_splitting_mm_per_s": 0, "contact_hyperfine_field_T": null}}}, "structure": {"cell": {"a": 6.908}, "sites": [["Dy", "4a", 0, 0, 0], ["Ni", "16e", 0.6241, 0.6241, 0.6241], ["Au", "4c", 0.25, 0.25, 0.25]], "relaxed_in": "r²SCAN", "starting_structure": "a calculated one from the Materials Project"}, "ground_state": {"method": "r²SCAN", "program": "our DFT code", "energy_above_hull_meV_per_atom": 22, "magnetic_order_without_4f_moments": "ferromagnetic"}, "notes_on_the_results": {"notes": ["At Au the isomer shift comes out as +3.05 mm/s.", "At Au the calculation gives a contact hyperfine field of +38.8 T, counted as positive along the crystal's net spin moment.", "By Löwdin's projections, Au's d orbitals hold 9.64 electrons. These counts move charge from anions to cations, so they compare only between sites with like neighbours, and to about 0.03 electron.", "The isomer shift is against a source in Pt, from the density at the nucleus by a straight line that is fitted to the measured shifts of 12 sites. It misses those by nearly a fifth of their range, so the shift isn't given as a value. Any hyperfine field from the 4f moments of Dy is left out.", "The remaining notes are on the crystal's structure and ground state.", "DFT often gives a metal weak moments, outside its 4f shells, that the real one lacks, so this one's may not be real."]}, "run_times": {"this_property": ["Our DFT code, r²SCAN single point with electric field gradients (6 atoms, 17×17×17 k-mesh, spin-polarised, 800 eV cutoff): 43 s on 16 vCPUs (AMD EPYC).", "Our DFT code, r²SCAN single point with electric field gradients (6 atoms, 13×13×13 k-mesh, spin-polarised, 800 eV cutoff): 1.9 min on 4 vCPUs (AMD EPYC).", "Our DFT code, r²SCAN single point (6 atoms, 10×10×10 k-mesh, spin-polarised): 50 s on 4 vCPUs (AMD EPYC).", "Together these used 22 vCPU-minutes."]}}